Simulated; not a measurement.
{"fragment": "NH3", "formula": "H3N", "covered_by": "Me-amd*, 5 in the cell, or 3.1 a nm²", "abbreviations": {"Me-amd": "N,N'-dimethylacetamidinate, C4H9N2"}, "face": "Ru(0001)", "about": "Part of a network of reactions for the thermal atomic layer deposition of Ru on itself. The slab was cut from the crystal at rev-vdW-DF2's lattice (a = 2.711, c = 4.276 Å), and is 6.4 Å thick, with its lowest 50% of atoms held. In rev-vdW-DF2's tests of this slab with Cl, CO and an adatom, a finer k-mesh than the energies' moved an energy of adsorption by up to 0.01 eV (0.5%), a wider cell (where the site was the same) by 0.01 eV (0.6%), and more held layers by 0.07 eV (3.3%), where the percentages are of those energies' mean size.", "method": "Plane-wave PAW DFT in our DFT code. rev-vdW-DF2 made the structures and vibrations, from starts that learned potentials proposed, and r²SCAN+rVV10, optB88-vdW and RPBE are single points on those structures. optB88-vdW is close kin to rev-vdW-DF2, so their agreement shows little. RPBE has no dispersion, so it binds large fragments too weakly, to the slab and to each other. A star marks what is adsorbed. Energies are electronic, with no zero-point energy unless they say so. PET-MAD ran with D3 dispersion. The slab is Ru100, with its lowest 50 atoms held, in a cell of 1.59 nm² by 25 Å, with a dipole correction. Its k-mesh is 2×2 shifted for structures and 3×3 shifted for energies, which are extrapolated from a Gaussian smearing of 0.2 eV. Each energy had a search for lower electronic states. rev-vdW-DF2's also tested for a magnet, and the other methods have spin only where it found one. In a bond or a structure the slab's atoms are marked (s) and the layer's (l), and z is from the slab's highest atom under the layer alone. Atoms count as bonded within 1.22 times the sum of their covalent radii plus 0.1 Å, and hollows of different stacking aren't told apart. Wavenumbers are with the slab held still, so by the reduced mass the stretch of a bond to one of its atoms is too low, by up to about half where that atom is much the lighter. The layer is held still too, so the stretch of a heavy atom's bond to one of its light atoms can be several times too low. The layer's copies are spectators, and whatever the equation names is added to them. Every structure has that same count, which stay whole on the slab but are arranged anew, and its energy is taken against the layer alone, as its own search arranged it, which needn't be the lowest way. What is added can squeeze the spectators into the rest of a small cell, which can cost more than on a wide face at this coverage. Only a metal atom that is added, bare or in a complex, may bond to spectators, and not if one of its ligands is their like. Any other bond to one counts as another species, and so as another step. Whether such a layer would form, or last at a process's temperature, isn't tested here.", "the_layer_alone_in_rev-vdW-DF2": {"copies_by_their_bonds": {"N to 1 Ru (×2)": 3, "N to 1 Ru; N to 2 Ru": 2}}, "known_errors": ["Against 9 binding energies of H, O and small molecules on Ru, Rh and Ir, derived from measurements, the mean absolute error was 0.33 eV (29% of the mean size) in rev-vdW-DF2, 0.49 (43%) in r²SCAN+rVV10, 0.33 (29%) in optB88-vdW and 0.29 (25%) in RPBE. In rev-vdW-DF2, all of them were too strong. RPBE's error is mostly that of NH₃ and two alkanes, which it binds too weakly or not at all. In rev-vdW-DF2, 7 differences between them of over 0.2 eV (0.61 on average) were 25% off, and 100% had the right sign. So rev-vdW-DF2 missed our pass mark (0.2 eV and 25%, with differences under 50% off and 85% right in sign). Trends between faces are barely tested. No measured case had a halogen, a precursor or a large ligand, or was on Mo or a compound.", "That check is of clean faces. Among spectators only two values were checked, water's binding among O on Ru and CO's barrier to burning among O on Rh (with 0.44 of a layer, against the measured 0.5), and the mean absolute error was 0.18 eV (20% of the mean size) in rev-vdW-DF2, 0.33 (37%) in r²SCAN+rVV10, 0.18 (21%) in optB88-vdW and 0.27 (30%) in RPBE. These are too few for a pass.", "A lower arrangement may exist. A fragment that is no step's reactant has seldom had such a start.", "Of 161 random states and tops on covered faces, a search twice as long from another seed found one lower by over 0.1 eV for 29 (18%), by 1.12 eV at most, and only a higher one for 25. It found one for 1 of the 2 that had none.", "In 14 random cases with no spin in the narrower cells, VASP's r²SCAN+rVV10 gave the saddles' heights over their two ends within 0.008 eV of this program's on average (1.0% of their mean size), and 0.04 eV at worst."], "search": "The learned potential PET-MAD relaxed 69 starts, and then 48 changes to the lowest. Another learned potential relaxed the lowest again. DFT relaxed 4 of the proposed structures.", "reaction": "NH3(g) → NH3*", "its_energy_eV": {"covered": {"rev-vdW-DF2": -0.54, "r²SCAN+rVV10": -0.71, "optB88-vdW": -0.52, "RPBE": 0.43, "range": "1.14 eV, 207% of their mean size (0.19 eV without RPBE)", "signs": "differ, but only by RPBE's"}, "clean": {"rev-vdW-DF2": -1.19, "r²SCAN+rVV10": -1.3, "optB88-vdW": -1.17, "RPBE": -0.64}}, "rise_from_the_clean_face_eV": {"rev-vdW-DF2": 0.65, "r²SCAN+rVV10": 0.6, "optB88-vdW": 0.65, "RPBE": 1.07, "range": "0.47 eV, 63% of their mean size (0.05 eV without RPBE)", "signs": "agree"}, "in_rev-vdW-DF2": {"bonded": "N to 1 Ru", "bonded_on_the_clean_face": "N to 1 Ru", "bonds_to_the_slab_Å": {"N1–Ru(s)": [2.18]}, "own_bonds_Å": {"N1–H2": 1.03, "N1–H3": 1.02, "N1–H4": 1.02}, "bader_charge_e": 0.11, "bader_charges_e": {"N1": -1.03, "H2": 0.39, "H3": 0.36, "H4": 0.39}, "work_function_eV": {"the_layer_alone": 2.63, "with_it": 2.4}, "wavenumbers_cm-1": "142 216 274 352 583 600 1058 1528 1554 3316 3417 3492", "to_the_nearest_spectators_Å": ["H3–H(l) 2.14", "H2–N(l) 2.17", "H3–H(l) 2.18"], "structure_Å": "N1 0.00 0.00 2.12; H2 0.08 0.96 2.48; H3 -0.82 -0.47 2.50; H4 0.85 -0.51 2.37; Ru(s) 0.02 0.17 -0.05; H(l) -1.41 -2.45 1.94; N(l) 1.58 2.47 2.10; H(l) -2.05 1.11 3.36"}, "notes": ["Some of the clean face's values are from a cell of another width."], "run_times": ["a search for a fragment's layers with the learned potential PET-MAD (220 atoms): 5,787 s on 16 vCPUs (AMD EPYC).", "anneals by molecular dynamics, and relaxations with a learned potential, and not DFT (175 atoms): 136 s on one shared H100.", "relaxations with a learned potential, and not DFT, 2 runs (175 to 179 atoms): 2 to 3 s each on one shared H100.", "rev-vdW-DF2 relaxation of a slab in our DFT code, 8 runs (175 to 179 atoms): 212 to 1,387 s each on 16 vCPUs (AMD EPYC, Intel Xeon).", "rev-vdW-DF2 single point on a slab in our DFT code, with a search for lower electronic states, 3 runs (175 to 179 atoms): 58 to 1,145 s each on 16 vCPUs (AMD EPYC).", "a search for a fragment's poses with the learned potential PET-MAD (104 atoms): 155 s on 16 vCPUs (Intel Xeon).", "a search for a fragment's poses among spectators with the learned potential PET-MAD (179 atoms): 1,961 s on 16 vCPUs (Intel Xeon).", "r²SCAN+rVV10 single point on a slab in our DFT code, with a search for lower electronic states, 2 runs (175 to 179 atoms): 311 to 445 s each on 16 vCPUs (AMD EPYC).", "optB88-vdW single point on a slab in our DFT code, with a search for lower electronic states, 2 runs (175 to 179 atoms): 117 to 162 s each on 16 vCPUs (AMD EPYC).", "RPBE single point on a slab in our DFT code, with a search for lower electronic states, 2 runs (175 to 179 atoms): 86 to 128 s each on 16 vCPUs (AMD EPYC, Intel Xeon).", "rev-vdW-DF2 force constants of an adsorbate by finite differences in our DFT code (179 atoms): 1,410 s on 16 vCPUs (Intel Xeon)."]}